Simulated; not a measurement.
{"formula": "AcTaS4", "space_group": "I4_1/amd", "property": "relaxed structure and formation energy", "method": {"name": "r²SCAN+rVV10", "program": "dft", "known_error": "On compounds with a large volume per atom in our tests, it missed measured formation enthalpies by 0.06 eV per atom and volumes by 1.7% on average."}, "notes": ["A learned potential took the relaxation's first steps, and DFT finished it. No distortion of lower symmetry was looked for, except any that an order of spins or orbitals brings, so the crystal may be unstable against one.", "The values with spin–orbit coupling rest on a further run, with no atom moved. All the others leave it out.", "The hull is built from a list of measured and predicted phases of these elements, in the same method. Most of those were relaxed by a learned potential and then loosely by DFT, which in a few left the potential's cell as it was.", "In our tests the cohesive energies of 22 transition metals missed by 0.4 eV per atom on average, and a compound carries its elements' errors in proportion.", "The formation energy is relative to fcc Ac, bcc Ta and orthorhombic S₈.", "Our list of phases has no other structure of this formula, so none was compared.", "Actinium has no stable isotope, so this crystal is radioactive.", "The gap in r²SCAN+rVV10 is typically 20 to 30% too narrow, by our tests."], "structure": {"origin_choice": 2, "cell": {"a": 9.494, "c": 7.923}, "sites": [["Ac", "4a", 0, 0.75, 0.125], ["Ta", "4b", 0, 0.25, 0.375], ["S", "16h", 0, 0.0641, 0.1969]], "relaxed_in": "r²SCAN+rVV10", "before_relaxation": {"source": "a calculated one from the Alexandria database", "space_group": "I4_1/amd", "origin_choice": 2, "cell": {"a": 9.6, "c": 7.93}, "sites": [["Ac", "4a", 0, 0.75, 0.125], ["Ta", "4b", 0, 0.25, 0.375], ["S", "16h", 0, 0.0652, 0.1952]]}}, "values": {"formation_energy_eV_per_atom": -1.664, "energy_above_hull_meV_per_atom": 44, "cohesive_energy_eV_per_atom": 5.74, "band_gap_eV": 2.11, "gap_is_direct": false, "least_direct_gap_eV": 2.16, "density_g_per_cm3": 4.99, "volume_Å3_per_atom": 29.75, "magnetic_order": "none", "formation_energy_with_spin_orbit_eV_per_atom": -1.659, "band_gap_with_spin_orbit_eV": 2.11, "least_direct_gap_with_spin_orbit_eV": 2.16, "dimensions_of_bonding": 3, "is_polar": false, "nearest_neighbours_Å": {"Ta–S": 2.26, "Ac–S": 3.04}, "neighbours": {"Ac": "8 S (4 at 3.04 and 4 at 3.10 Å) [distorted AcS₈ triangular dodecahedron]", "Ta": "4 S at 2.26 Å [TaS₄ tetrahedron, angles 103 to 113°]", "S": "1 Ta at 2.26 Å and 2 Ac at 3.04 and 3.10 Å"}, "shortest_distances_of_other_pairs_Å": {"Ac–Ta": 3.96}, "lowest_mixture_of_other_formulas": [{"formula": "TaS2", "space_group": "P6_3/mmc", "share_of_atoms": 0.5, "formation_energy_eV_per_atom": -1.209, "structure_is_from": "the Materials Project"}, {"formula": "AcS2", "space_group": "Pnma", "share_of_atoms": 0.5, "formation_energy_eV_per_atom": -2.207, "structure_is_by_analogy": true}], "energy_above_that_mixture_meV_per_atom": 44}, "notes_on_the_results": {"notes": ["Through its 8 S, Ac shares edges with 4 Ac and 2 Ta, and corners with 4 Ta. Through its 4 S, Ta shares edges with 2 Ac, and corners with 4 Ac.", "No moments survive from a start with parallel spins.", "The band gap is indirect, from a point near k = (0, 0, 0.33) to Γ. At their nearest, the two edges' k-points lie 0.26 Å⁻¹ apart. The least direct gap lies at Γ. Here k is in the reciprocal axes of the conventional cell."]}, "run_times": {"relaxation_and_ground_state": ["The learned potential PET-MAD, first guess at the structure, which DFT may not use (12 atoms): 13 s on 4 vCPUs (AMD EPYC).", "r²SCAN+rVV10 single point, 3 runs (12 atoms): from 18 s (3×3×3 k-mesh) to 84 s (3×3×3 k-mesh, spin-polarised) on 4 vCPUs (Intel Xeon), summing to 2.5 min.", "r²SCAN+rVV10 relaxation (12 atoms, 3×3×3 k-mesh, 8 steps): 91 s on 4 vCPUs (AMD EPYC).", "r²SCAN+rVV10 single point with band energies (12 atoms, 3×3×3 k-mesh, bands at 39 k-points): 14 s on 16 vCPUs (Intel Xeon).", "r²SCAN+rVV10 single point with band energies, 2 runs (12 atoms, 3×3×3 k-mesh): 29 s (bands at 11 k-points) and 31 s (bands at 9 k-points) on 4 vCPUs (Intel Xeon).", "r²SCAN+rVV10+SOC single point with band energies (12 atoms, 3×3×3 k-mesh, bands at 10 k-points): 44 s on 16 vCPUs (Intel Xeon).", "Together these used 36 vCPU-minutes."]}}